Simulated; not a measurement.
{"formula": "K2Li2NpTe4", "space_group": "C2/m", "property": "electric field gradients and quadrupole couplings", "method": {"name": "r²SCAN+rVV10", "program": "dft", "known_error": "In our tests on 74 crystals, none a known magnet or with a U, 83 quadrupole couplings lay typically 10% from the measured ones, but small ones can be far off, and in four salts with nearly degenerate d orbitals Fe's Mössbauer splittings were mostly 1.6 to 3 times too large."}, "notes": ["The gradients are for atoms at rest. Vzz is the tensor's principal value of largest size. A coupling is the size of eQVzz/h, for the isotope's tabulated quadrupole moment Q (Stone, IAEA, INDC(NDS)-0833, 2021). A site's number counts its element's sites in the structure's order.", "Spin–orbit coupling is left out, which can move the gradients at and beside Np and Te. In our tests it moved some heavy elements' by next to nothing, and Bi's in Bi₂Se₃ by over half.", "The gradients are those of the magnetic state, whose order, uneven filling of the orbitals or slight distortion can give a site a gradient or an asymmetry that the structure's symmetry forbids. Where it makes a site's atoms differ, the largest is given. An NQR line leaves out the hyperfine field of that order, which would split it.", "The remaining notes are on the crystal's structure and ground state.", "A partly filled 5f shell has several states in r²SCAN, and a calculation can end in one that is up to 0.1 eV per atom above the lowest, with another gap and another ranking of the magnetic orders.", "The ground state's moments on neptunium are the spins alone, without the orbital moments that spin–orbit coupling brings. The real moments on neptunium, and their order, may be quite different, or they may vanish.", "With moments on an open 5f shell, the gap in r²SCAN+rVV10 was typically one to two thirds of HSE06's in our tests, both without spin–orbit coupling, which may narrow them.", "With spin–orbit coupling a gap in r²SCAN+rVV10 is usually too narrow, so it needn't be nearer the real one than the gap without.", "r²SCAN+rVV10 can choose the wrong magnetic order, or give one to a crystal that really has none."], "caution": "Some of these results are doubtful; see the notes after them.", "structure": {"cell": {"a": 16.344, "b": 4.51, "c": 8.254, "beta": 110.6}, "sites": [["K", "4i", 0.1368, 0, 0.564], ["Li", "4i", 0.3165, 0, 0.01], ["Np", "2a", 0, 0, 0], ["Te", "4i", 0.198, 0, 0.1875], ["Te", "4i", 0.485, 0, 0.2429]], "relaxed_in": "r²SCAN+rVV10", "starting_structure": "a calculated one from the Alexandria database"}, "values": {"sites": {"K": {"Vzz_1e21_V_per_m2": -0.39, "asymmetry": 0.14, "isotope": "39K", "quadrupole_coupling_size_MHz": 0.572, "highest_NQR_line_MHz": 0.287}, "Li": {"Vzz_1e21_V_per_m2": -0.023, "asymmetry": 0.54, "Vzz_axis": "along b", "isotope": "7Li", "quadrupole_coupling_size_MHz": 0.022, "highest_NQR_line_MHz": 0.011}, "Np": {"Vzz_1e21_V_per_m2": null}, "Te1": {"Vzz_1e21_V_per_m2": -4.65, "asymmetry": 0.98}, "Te2": {"Vzz_1e21_V_per_m2": 3.74, "asymmetry": 0.79}}}, "ground_state": {"method": "r²SCAN+rVV10", "program": "dft", "energy_above_hull_meV_per_atom": 0, "magnetic_order": "antiferromagnetic"}, "notes_on_the_results": {"notes": ["In 10²¹ V/m², Vzz comes out as +7.65 (asymmetry 0.12) at Np. That isn't given as a value, since the f shell may be partly filled, and this calculation can't be relied on for which of its orbitals are filled.", "Where the asymmetry is near 1, Vzz's sign and axis say little."]}, "run_times": {"this_property": ["r²SCAN+rVV10 single point with electric field gradients (18 atoms, 80 k-points, spin-polarised): 25 min on 16 vCPUs (Intel Xeon)."]}}